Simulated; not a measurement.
{"material": "amorphous Al₂Zr₂O₇ on monolayer WSe₂", "family": "amorphous insulators on monolayer channels", "design": {"channel": "WSe2", "host": "Al", "guest": "Zr", "share": 0.5, "nitrogen": 0}, "what": "one cell of amorphous Al₂Zr₂O₇", "formula": "Al20Zr20O70", "method": "Quenched from the melt with the learned potential PET-MAD, which also gave the vibrations, and relaxed with its cell in r²SCAN (our DFT code). The gap with vibrations is from one snapshot, so its difference from the gap at rest is noisy. A gap is at Γ. It passes over one filled level for every 20 anions, and up to as many empty ones that are spread over fewer than ten atoms. The optical permittivity is from r²SCAN in VASP.", "check_against_measurements": {"summary": "This method failed its check, against 20 barriers for holes by photoemission on MoS₂ and WS₂ of one or more layers. A change of insulator was 1.31 eV off (root mean square), where 0.5 was allowed and predicting no change gives 1.28. The values were 1.0 eV off, and the worst, one each of TiO₂ and ZnO, 2.5 eV. Three changes of channel on silica were 0.95 eV off, against 0.57. Six conduction edges by internal photoemission were from 0.4 eV too low to 1.4 eV too high. These figures are from before hydrogen was tethered to the anions in the melt. The channel's gap, which the barrier for electrons subtracts, is unchecked, as are the density, the permittivity and the bonds.", "properties": {}}, "caveats": ["By our own rule, a cell is partly crystallised if its cations' strongest Bragg peak is over half a perfect crystal's. Glassy ones have 0.15 to 0.4 of it, and some lie between.", "The hybrid's gaps of these glasses can miss those of real films by about 2 eV either way. Silica's is 9.9 eV against a measured 8.9 (Afanas'ev and Stesmans, 2000)."], "quench_ps": 14.1, "partly_crystallised": false, "density_g_cm3": 4.307, "optical_permittivity_zz": 3.628, "gap_ev": {"r2scan": 4.107, "hse06": 5.213, "dielectric_dependent_pbe0": 6.231, "dielectric_dependent_pbe0_with_vibrations": 6.466}, "cations": {"Al": {"anions_around": 4.45, "median_bond_angstrom": 1.806}, "Zr": {"anions_around": 6.75, "median_bond_angstrom": 2.164}}, "largest_force_left_ev_angstrom": 0.043, "structure_from_learned_potential": {"lattice_angstrom": [[11.041, 0.0, 0.0], [0.0, 11.041, 0.0], [0.0, 0.0, 11.041]], "sites_fractional": [["Al", 0.862, 0.4764, 0.4192], ["O", 0.3898, 0.5803, 0.7551], ["O", 0.0517, 0.2258, 0.9147], ["Zr", 0.3527, 0.3393, 0.4485], ["O", 0.1719, 0.4404, 0.0273], ["Zr", 0.8201, 0.8999, 0.119], ["O", 0.7203, 0.0366, 0.7449], ["O", 0.3042, 0.981, 0.4806], ["Zr", 0.8147, 0.4277, 0.1421], ["O", 0.8967, 0.0537, 0.544], ["O", 0.5213, 0.9832, 0.9116], ["O", 0.7814, 0.9855, 0.2898], ["O", 0.1331, 0.0425, 0.6563], ["Zr", 0.1667, 0.2255, 0.7568], ["O", 0.5887, 0.6885, 0.6123], ["Al", 0.9634, 0.1867, 0.0503], ["O", 0.7818, 0.7045, 0.115], ["Zr", 0.6154, 0.1309, 0.5907], ["O", 0.0705, 0.1382, 0.4194], ["O", 0.0142, 0.1386, 0.2012], ["Zr", 0.5819, 0.6888, 0.077], ["O", 0.4724, 0.1812, 0.4468], ["O", 0.3488, 0.31, 0.815], ["Zr", 0.8061, 0.6742, 0.9173], ["O", 0.7053, 0.5289, 0.0076], ["Al", 0.6782, 0.9889, 0.892], ["O", 0.7565, 0.5087, 0.5409], ["Al", 0.7396, 0.4217, 0.678], ["O", 0.4236, 0.803, 0.0729], ["Zr", 0.505, 0.9779, 0.1027], ["O", 0.6297, 0.3635, 0.1244], ["O", 0.9253, 0.5473, 0.0157], ["Zr", 0.5844, 0.5895, 0.422], ["Al", 0.9485, 0.6769, 0.1378], ["Zr", 0.9844, 0.7652, 0.661], ["O", 0.2983, 0.1425, 0.2711], ["Al", 0.5444, 0.6239, 0.751], ["Al", 0.1434, 0.5848, 0.5218], ["O", 0.236, 0.8175, 0.2512], ["O", 0.1706, 0.3382, 0.321], ["O", 0.9899, 0.3514, 0.1192], ["O", 0.6823, 0.276, 0.6529], ["Al", 0.012, 0.9165, 0.932], ["O", 0.152, 0.6781, 0.6504], ["O", 0.2374, 0.4626, 0.518], ["Zr", 0.9883, 0.4052, 0.9024], ["Al", 0.4286, 0.4765, 0.1599], ["O", 0.5487, 0.1634, 0.1847], ["O", 0.0173, 0.2631, 0.6583], ["O", 0.6282, 0.9534, 0.5056], ["Al", 0.0556, 0.0201, 0.5237], ["Al", 0.3976, 0.2234, 0.1555], ["O", 0.491, 0.9617, 0.298], ["Al", 0.1427, 0.1809, 0.2833], ["O", 0.1079, 0.6535, 0.1344], ["O", 0.7586, 0.8595, 0.9315], ["Al", 0.673, 0.8065, 0.5508], ["O", 0.7046, 0.1833, 0.4307], ["O", 0.1409, 0.422, 0.7954], ["O", 0.7252, 0.4557, 0.32], ["O", 0.1542, 0.6615, 0.3864], ["Zr", 0.6127, 0.2961, 0.3209], ["Zr", 0.3114, 0.9905, 0.6589], ["O", 0.6343, 0.853, 0.1674], ["O", 0.968, 0.9138, 0.7713], ["O", 0.9622, 0.8112, 0.2365], ["O", 0.9315, 0.0259, 0.0144], ["O", 0.5194, 0.4171, 0.4611], ["Zr", 0.8699, 0.1427, 0.356], ["Al", 0.0904, 0.8027, 0.3322], ["O", 0.9168, 0.3215, 0.409], ["O", 0.6745, 0.7562, 0.397], ["O", 0.7762, 0.2362, 0.2226], ["O", 0.8553, 0.425, 0.7895], ["O", 0.5424, 0.5832, 0.2222], ["Zr", 0.0753, 0.3302, 0.5106], ["O", 0.816, 0.83, 0.6162], ["Al", 0.641, 0.9082, 0.3382], ["Al", 0.6839, 0.206, 0.077], ["O", 0.695, 0.0454, 0.0473], ["Al", 0.8479, 0.98, 0.675], ["O", 0.5915, 0.2303, 0.9316], ["Al", 0.278, 0.6931, 0.7548], ["O", 0.3729, 0.1021, 0.0499], ["O", 0.8232, 0.2723, 0.0067], ["O", 0.2461, 0.2451, 0.5702], ["O", 0.3368, 0.832, 0.7245], ["Zr", 0.4276, 0.1486, 0.8752], ["O", 0.2317, 0.658, 0.9047], ["O", 0.9171, 0.658, 0.7739], ["Zr", 0.2356, 0.7685, 0.0553], ["O", 0.398, 0.3484, 0.0463], ["O", 0.9334, 0.54, 0.2584], ["O", 0.0014, 0.5136, 0.5093], ["O", 0.2991, 0.5545, 0.2161], ["Zr", 0.114, 0.4773, 0.1917], ["O", 0.4567, 0.5485, 0.0068], ["O", 0.4246, 0.347, 0.2668], ["Al", 0.3018, 0.6812, 0.3186], ["O", 0.4208, 0.66, 0.4171], ["O", 0.2673, 0.0854, 0.8222], ["Al", 0.3918, 0.0554, 0.3772], ["O", 0.6121, 0.694, 0.8812], ["O", 0.053, 0.8658, 0.4781], ["O", 0.4663, 0.0952, 0.6935], ["Zr", 0.2925, 0.4667, 0.8989], ["O", 0.6153, 0.4791, 0.7703], ["O", 0.9521, 0.7835, 0.0012], ["Zr", 0.5789, 0.4124, 0.9432], ["O", 0.163, 0.9017, 0.9734]]}, "structure_after_r2scan": {"lattice_angstrom": [[11.084, -0.066, -0.031], [-0.066, 11.153, 0.043], [-0.031, 0.043, 10.866]], "sites_fractional": [["Al", 0.863, 0.4748, 0.4196], ["O", 0.3893, 0.5803, 0.7529], ["O", 0.0512, 0.2291, 0.9157], ["Zr", 0.3552, 0.3411, 0.4519], ["O", 0.1677, 0.4462, 0.0235], ["Zr", 0.82, 0.8985, 0.1206], ["O", 0.7227, 0.0356, 0.7442], ["O", 0.3015, 0.9845, 0.4781], ["Zr", 0.8136, 0.427, 0.1408], ["O", 0.8979, 0.0502, 0.5424], ["O", 0.5215, 0.9841, 0.9091], ["O", 0.7822, 0.9862, 0.2902], ["O", 0.1332, 0.0432, 0.6574], ["Zr", 0.1662, 0.2238, 0.7575], ["O", 0.5907, 0.686, 0.6117], ["Al", 0.9595, 0.187, 0.048], ["O", 0.7803, 0.7046, 0.1164], ["Zr", 0.6179, 0.1295, 0.5924], ["O", 0.0706, 0.1394, 0.4186], ["O", 0.0123, 0.1411, 0.1994], ["Zr", 0.5817, 0.6904, 0.0774], ["O", 0.4737, 0.1827, 0.4467], ["O", 0.3493, 0.3097, 0.8155], ["Zr", 0.8064, 0.674, 0.9162], ["O", 0.7062, 0.5277, 0.0066], ["Al", 0.6779, 0.9872, 0.8921], ["O", 0.7579, 0.5091, 0.5408], ["Al", 0.7385, 0.4212, 0.6783], ["O", 0.4252, 0.8025, 0.073], ["Zr", 0.5046, 0.9779, 0.1019], ["O", 0.6294, 0.3622, 0.1239], ["O", 0.9245, 0.5496, 0.0158], ["Zr", 0.5843, 0.5896, 0.4219], ["Al", 0.9475, 0.6773, 0.1396], ["Zr", 0.9873, 0.7664, 0.6603], ["O", 0.2972, 0.1443, 0.2693], ["Al", 0.5442, 0.621, 0.7503], ["Al", 0.1431, 0.5816, 0.5251], ["O", 0.2387, 0.8155, 0.252], ["O", 0.17, 0.3375, 0.3172], ["O", 0.988, 0.354, 0.118], ["O", 0.6794, 0.2767, 0.6554], ["Al", 0.0123, 0.9167, 0.9332], ["O", 0.1521, 0.6767, 0.6523], ["O", 0.2381, 0.4632, 0.5143], ["Zr", 0.9911, 0.4083, 0.9013], ["Al", 0.4256, 0.4776, 0.1615], ["O", 0.5476, 0.1652, 0.186], ["O", 0.0177, 0.2586, 0.656], ["O", 0.631, 0.9517, 0.5076], ["Al", 0.056, 0.0206, 0.523], ["Al", 0.3978, 0.2243, 0.1546], ["O", 0.4915, 0.9643, 0.2992], ["Al", 0.1424, 0.1824, 0.2808], ["O", 0.1064, 0.6547, 0.135], ["O", 0.7547, 0.8585, 0.9325], ["Al", 0.6736, 0.8054, 0.5514], ["O", 0.7055, 0.1818, 0.4322], ["O", 0.1421, 0.4203, 0.7901], ["O", 0.727, 0.4534, 0.3188], ["O", 0.1538, 0.6626, 0.3897], ["Zr", 0.6132, 0.2952, 0.322], ["Zr", 0.3091, 0.9907, 0.6586], ["O", 0.6342, 0.854, 0.1687], ["O", 0.9688, 0.9131, 0.771], ["O", 0.9629, 0.8107, 0.2388], ["O", 0.9307, 0.0251, 0.0132], ["O", 0.5212, 0.4185, 0.4651], ["Zr", 0.87, 0.1431, 0.3567], ["Al", 0.0931, 0.803, 0.3334], ["O", 0.9164, 0.3212, 0.4092], ["O", 0.6732, 0.7571, 0.3958], ["O", 0.7748, 0.2359, 0.2228], ["O", 0.8567, 0.4264, 0.7879], ["O", 0.542, 0.5815, 0.2231], ["Zr", 0.0765, 0.33, 0.5091], ["O", 0.8166, 0.827, 0.6174], ["Al", 0.641, 0.9092, 0.3384], ["Al", 0.6827, 0.2055, 0.0763], ["O", 0.6937, 0.0464, 0.0475], ["Al", 0.8478, 0.9761, 0.6744], ["O", 0.5885, 0.2334, 0.9324], ["Al", 0.2801, 0.6935, 0.7542], ["O", 0.3761, 0.1025, 0.0489], ["O", 0.8213, 0.2704, 0.0052], ["O", 0.2466, 0.2464, 0.5716], ["O", 0.3357, 0.8328, 0.7245], ["Zr", 0.4292, 0.1488, 0.8714], ["O", 0.2353, 0.6566, 0.9055], ["O", 0.9222, 0.6587, 0.7758], ["Zr", 0.2364, 0.7675, 0.0554], ["O", 0.3918, 0.351, 0.0481], ["O", 0.9334, 0.5403, 0.2599], ["O", 0.0026, 0.5097, 0.5105], ["O", 0.2977, 0.5558, 0.2162], ["Zr", 0.1113, 0.4785, 0.1915], ["O", 0.4575, 0.5478, 0.0064], ["O", 0.4259, 0.3477, 0.2683], ["Al", 0.3011, 0.6796, 0.3213], ["O", 0.4215, 0.6586, 0.4191], ["O", 0.2676, 0.086, 0.8236], ["Al", 0.3925, 0.0586, 0.3762], ["O", 0.6117, 0.6917, 0.8808], ["O", 0.0556, 0.867, 0.48], ["O", 0.4652, 0.0937, 0.6904], ["Zr", 0.2929, 0.4653, 0.8971], ["O", 0.6142, 0.4785, 0.7689], ["O", 0.9493, 0.7846, 0.0011], ["Zr", 0.5774, 0.4135, 0.9446], ["O", 0.1625, 0.8995, 0.9741]]}, "run_times": ["r²SCAN and HSE06 on the channel in our DFT code, 2 runs (3 to 12 atoms): 24 to 45 s each on 16 vCPUs (AMD EPYC, Intel Xeon).", "melt, quench and vibrations of the glass with PET-MAD, 6 runs (110 atoms): 1,083 to 4,447 s each on 4 vCPUs (AMD EPYC, Intel Xeon).", "r²SCAN relaxation of the glass in our DFT code, 6 runs (110 atoms): 102 to 348 s each on 16 vCPUs (AMD EPYC, Intel Xeon).", "levels of the glass in our DFT code, once with HSE06 and twice with dielectric-dependent PBE0, 6 runs (110 atoms): 188 to 1,112 s each on 16 vCPUs (AMD EPYC, Intel Xeon).", "melt and quench of the film with PET-MAD, 16 runs (144 atoms): 2,240 to 4,421 s each on 4 vCPUs (AMD EPYC).", "relaxation of the sheet on the film with PET-MAD and D3, 16 runs (180 atoms): 433 to 781 s each on 4 vCPUs (AMD EPYC).", "r²SCAN+rVV10 relaxation of the stack in our DFT code, 16 runs (180 atoms): 71 to 317 s each on 16 vCPUs (AMD EPYC, Intel Xeon)."]}